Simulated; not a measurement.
{"formula": "Na2AlCrO4", "space_group": "P2/m", "property": "magnetic ground state among collinear orders", "method": {"name": "r²SCAN+U (U = 1 eV on Cr)", "program": "dft", "known_error": "On oxides and halides with a U in our tests, it told rightly whether a magnet has a net moment or is an antiferromagnet in 158 of 184, missed measured ordered moments by 0.3 μB on average, and gave an order to 10 of 11 that really have none. Its competing phases and elements may have used any of our builds. Put on one zero, their energies agreed within 0.13 meV per atom in nine of ten, but about one magnetic run in fifty ended in another state."}, "notes": ["The moments are spins alone, and a site's is that within a sphere whose radius is about 0.4 of its atom's shortest bond.", "In our tests on oxides, the gap in r²SCAN with a U missed measured ones by 0.5 eV on average, and was about as often too wide as too narrow."], "caution": "Some of these results are doubtful; see the notes after them.", "values": {"magnetic_order": "antiferromagnetic", "kind_of_order_is_decided_in_this_method": true, "net_moment_μB_per_formula_unit": 0.0, "site_moments_μB": {"Cr": [2.44, -2.44]}, "list_of_orders": [{"order": "the ground state's order (spins opposed in all of the Cr–Cr pairs at 2.93 Å, none at 5.08 Å, none at 5.54 Å and 2/3 at 6.27 Å)", "energy_meV_per_magnetic_atom": -17.7}, {"order": "spins opposed in all of the Cr–Cr pairs at 2.93 Å, none at 5.08 Å, all at 5.54 Å and 1/3 at 6.27 Å", "energy_meV_per_magnetic_atom": -17.6}, {"order": "spins opposed in all of the Cr–Cr pairs at 2.93 Å, half at 5.08 Å, none at 5.54 Å and 5/6 at 6.27 Å", "energy_meV_per_magnetic_atom": -17.3}, {"order": "spins opposed in all of the Cr–Cr pairs at 2.93 Å, half at 5.08 Å, half at 5.54 Å and 2/3 at 6.27 Å", "energy_meV_per_magnetic_atom": -17.3}, {"order": "parallel spins", "energy_meV_per_magnetic_atom": 0}]}, "structure": {"cell": {"a": 5.085, "b": 2.914, "c": 5.545, "beta": 107.58}, "sites": [["Na", "1a", 0, 0, 0], ["Na", "1e", 0.5, 0.5, 0], ["Al", "1f", 0, 0.5, 0.5], ["Cr", "1g", 0.5, 0, 0.5], ["O", "2m", 0.2219, 0, 0.6923], ["O", "2n", 0.2569, 0.5, 0.3047]], "relaxed_in": "r²SCAN+U (U = 1 eV on Cr)", "starting_structure": "a calculated one from the Alexandria database"}, "ground_state": {"method": "r²SCAN+U", "program": "dft", "energy_above_hull_meV_per_atom": 18}, "notes_on_the_results": {"notes": ["By their coarse meshes of k-points, the list's energies can be several meV off.", "Spins are opposed in all of the Cr–Cr pairs at 2.91 Å. The spins form alternating (010) layers, 2.9 Å apart.", "This is the lowest state found from 13 collinear starts. The list's distances and energies, per Cr, are from rougher runs with fewer k-points, on the structure relaxed from parallel spins. With the two compared states relaxed and with the full k-points, this state lies 20 meV per Cr below parallel spins. The list leaves out further states, from −17.2 up."]}}